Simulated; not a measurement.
{"formula": "Bi6FeP2O14F2", "space_group": "C2/c", "property": "band gap", "method": {"name": "HSE06, without phonons or spin–orbit coupling, but for the values that name the coupling", "program": "dft", "known_error": "In our tests on 44 magnetic insulators of 3d metals, HSE06 missed the measured gap, mostly an edge of absorption, by 0.7 eV on average, and was usually too wide."}, "notes": ["Whether the gap is direct is judged in the zone of the magnetic cell, which is twice as large as the crystal's primitive cell and folds its bands.", "That is with the moments along c, and is only an estimate, since a magnet's band edges may be other states in the two methods.", "The remaining notes are on the crystal's structure and ground state.", "r²SCAN+U can choose the wrong magnetic order, or give one to a crystal that really has none."], "caution": "The crystal's structure or ground state is in some doubt; see the notes after the results.", "structure": {"cell": {"a": 16.78, "b": 5.58, "c": 16.849, "beta": 108.42}, "sites": [["Bi", "8f", 0.064, 0.6046, 0.1697], ["Bi", "8f", 0.103, 0.0736, 0.324], ["Bi", "8f", 0.2035, 0.0599, 0.1698], ["Fe", "4a", 0, 0, 0], ["P", "8f", 0.1277, 0.4793, -0.0046], ["O", "4e", 0, 0.2949, 0.25], ["O", "4e", 0, 0.8135, 0.25], ["O", "8f", 0.0691, -0.0339, 0.1159], ["O", "8f", 0.0913, 0.2414, 0.9579], ["O", "8f", 0.0712, 0.3099, 0.4605], ["O", "8f", 0.1675, 0.1967, 0.7593], ["O", "8f", 0.1698, 0.295, 0.2548], ["O", "8f", 0.1658, 0.4771, 0.0906], ["F", "8f", 0.2069, 0.4822, 0.4636]], "relaxed_in": "r²SCAN+U (U = 2.5 eV on Fe)", "starting_structure": "a calculated one from the Materials Project"}, "values": {"band_gap_eV": 2.01, "gap_type": "direct", "least_direct_gap_eV": 2.01, "band_gap_with_spin_orbit_eV": 1.6, "sizes_of_the_largest_moments_within_atomic_spheres_μB": {"Fe": 3.34}}, "ground_state": {"method": "r²SCAN+U", "program": "dft", "energy_above_hull_meV_per_atom": 67, "band_gap_eV": 1.59, "band_gap_with_spin_orbit_eV": 1.18, "magnetic_order": "antiferromagnetic"}, "notes_on_the_results": {"notes": ["The gap with spin–orbit coupling is HSE06's, less the 0.41 eV that the coupling takes from the gap in r²SCAN+U on this structure.", "The remaining notes are on the crystal's structure and ground state.", "The crystal's relaxation moved far from the starting structure.", "The ground state's band edges weren't searched for again with spin–orbit coupling, so its gap with that may be too wide."]}, "run_times": {"this_property": ["HSE06 single point with band energies, 2 runs (100 atoms, 4 k-points, bands at 1 k-point, spin-polarised): 1.7 min each on 32 vCPUs (AMD EPYC).", "PBEsol+U single point, 2 runs (100 atoms, 4 k-points, spin-polarised): 17 to 22 s each on 16 vCPUs.", "PBEsol+U search for the lowest filling of the orbitals (100 atoms, 4 k-points, spin-polarised, light settings): 2.4 min on 16 vCPUs (Intel Xeon).", "Together these used 2.6 vCPU-hours."]}}